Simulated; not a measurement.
{"step": "Al(CH3)Cl* → AlCl* + CH3*", "face": "η₂-CuAl(001)", "about": "Part of a network of reactions for the thermal atomic layer deposition of CuAl on itself. The slab was cut from the crystal at rev-vdW-DF2's lattice (a = 12.064, b = 4.085, c = 6.914 Å), and is 11.3 Å thick, with its lowest 70% of atoms held and Al and Cu outermost. That cell is monoclinic, with β = 124.9°. In rev-vdW-DF2 it had the lowest surface energy of 43 endings of 6 low-index faces that aren't polar, each in its smallest cell, at chemical potentials midway between those of the film's equilibria with its two neighbouring solids. In rev-vdW-DF2's tests of this slab with Cl, CO and an adatom, a finer k-mesh than the energies' moved an energy of adsorption by up to 0.02 eV (1.6%), a wider cell (where the site was the same) by 0.01 eV (1.1%), and more held layers by 0.05 eV (3.6%), where the percentages are of those energies' mean size. The film is taken to be this form of the crystal, though it may grow in another, or be amorphous.", "method": "Plane-wave PAW DFT in our DFT code. rev-vdW-DF2 made the structures and vibrations, from starts that learned potentials proposed, and r²SCAN+rVV10, optB88-vdW and RPBE are single points on those structures. optB88-vdW is close kin to rev-vdW-DF2, so their agreement shows little, and RPBE has no dispersion, so it binds large fragments too weakly. A star marks what is adsorbed. Each fragment is alone in its cell on a clean face, where a film that grows is crowded and rough. Energies are electronic, with no zero-point energy unless they say so. The slab is Al60Cu55, with its lowest 80 atoms held, in a cell of 1.23 nm² by 27.5 Å, with a dipole correction. Its k-mesh is 2×2 shifted for structures and 3×3 shifted for energies, which are extrapolated from a Gaussian smearing of 0.2 eV. Each energy had a search for lower electronic states. rev-vdW-DF2's also tested for a magnet, and the other methods have spin only where it found one. Wavenumbers are with the slab held still, so by the reduced mass the stretch of a bond to one of its atoms is too low, by up to about half where that atom is much the lighter. Reactants and products are each at their lowest found, and apart, from runs that aren't among those timed here. Atoms count as bonded within 1.22 times the sum of their covalent radii plus 0.1 Å, and hollows of different stacking aren't told apart.", "search": "The learned potential PET-MAD began 18 scans and 40 guesses with the bonds half made, and refined the lowest, which it also tried at 24 other places. Another learned potential climbed from 32 copies of the lowest tops. DFT tried 4 of the lowest paths, and a lower one may exist. Moves between sites and conformers are taken to be faster than the step. One calculator jumped between all these structures, which is the likely cause of any warning on its trajectory's energy.", "known_errors": ["Against 15 barriers of small molecules on Ru, Rh, Ir and NiAl, derived from measurements (three are those of functionals that match molecular beams, one of them RPBE), the mean absolute error was 0.41 eV (46% of the mean size) in rev-vdW-DF2, 0.50 (55%) in r²SCAN+rVV10, 0.35 (39%) in optB88-vdW and 0.16 (18%) in RPBE. On average rev-vdW-DF2 put the 7 from the gas 0.56 eV (77%) too low, the 5 splittings on the surface 0.29 eV (31%) too low and the 3 recombinations 0.28 eV (22%) too high. In rev-vdW-DF2, 29 differences between them of over 0.2 eV (0.87 on average) were 58% off, and 86% had the right sign. So rev-vdW-DF2 missed our pass mark (0.2 eV and 25%, with differences under 50% off and 85% right in sign). RPBE met it. Trends between faces are barely tested. No measured case had a halogen, a precursor or a large ligand, or was on Mo or a silicide.", "In all 26 whole reactions that were checked against tabulated enthalpies (of metal halides, carbonyls and RuO₄), all four methods put the way from the gaseous precursor to the film too far uphill, by a mean 1.6 to 1.9 eV a molecule (47% to 57% of the mean size). Their spread doesn't show this error, and how it's shared among the steps is unknown.", "A random 162 steps were searched again on PET-MAD alone, about three times as hard and from another seed. In rev-vdW-DF2 its top was over 0.1 eV lower (about 14% of a typical barrier) in 24, and that much higher in 11. Only 10 of the lower ones were converged saddles that lead to the products, and those were at most 0.5 eV lower.", "As a test of the program alone, VASP made r²SCAN+rVV10 single points on the same structures for 1099 steps of smaller fragments without spin. Its barriers differed from our DFT code's by a mean 0.004 eV (0.6% of their mean size), and by at most 0.03."], "outcome": "The top is a saddle that was converged on DFT's forces, with a negative curvature along its mode. DFT relaxations from its two sides gave the structures before and after it. Those could stop at 0.05 eV/Å, so either may be a shelf and no true minimum.", "top_above_the_reactants_eV": {"rev-vdW-DF2": 0.69, "r²SCAN+rVV10": 0.85, "optB88-vdW": 0.65, "RPBE": 0.66, "range": "0.20 eV, 28% of their mean size (0.20 eV without RPBE)"}, "reaction_energy_eV": {"rev-vdW-DF2": 0.07, "r²SCAN+rVV10": 0.19, "optB88-vdW": 0.04, "RPBE": 0.16, "range": "0.15 eV, 130% of their mean size (0.15 eV without RPBE)", "signs": "agree"}, "rates": {"about": "By transition-state theory, at kT/h over the highest in free energy of the top and the two sides, with no tunnelling, diffusion or count of equivalent paths. Where two fragments meet, a constant is per site, and is to be multiplied by both coverages. The adsorbate's atoms vibrate harmonically on a rigid slab, with imaginary modes and those under 50 cm⁻¹ raised to that, which understates the entropy of what is loosely bound.", "°C": [200, 300, 400], "forward": {"rev-vdW-DF2_zero_point_change_to_the_top_eV": -0.02, "rev-vdW-DF2_prefactor_over_the_top_at_300_°C_per_s": "3.7e+12", "log10_rate_constant_per_s": {"rev-vdW-DF2": [5.4, 6.6, 7.5], "r²SCAN+rVV10": [3.7, 5.3, 6.4], "optB88-vdW": [5.8, 7.0, 7.8], "RPBE": [5.7, 6.9, 7.8], "range": [2.1, 1.7, 1.4], "range_without_RPBE": [2.1, 1.7, 1.4]}}, "backward": {"rev-vdW-DF2_zero_point_change_to_the_top_eV": -0.01, "rev-vdW-DF2_prefactor_over_the_top_at_300_°C_per_s": "5.7e+12", "log10_rate_constant_per_s": {"rev-vdW-DF2": [6.2, 7.3, 8.2], "r²SCAN+rVV10": [5.8, 7.0, 7.9], "optB88-vdW": [6.3, 7.4, 8.2], "RPBE": [7.5, 8.4, 9.1], "range": [1.7, 1.4, 1.2], "range_without_RPBE": [0.5, 0.4, 0.3]}}}, "in_rev-vdW-DF2": {"apart": {"Al(CH3)Cl*": "Al to 2 Al and 1 Cu; Cl to 1 Al", "AlCl*": "Al to 3 Al and 2 Cu; Cl to 1 Al", "CH3*": "C to 1 Al"}, "along_the_path": {"before": {"eV_against_the_top_on_the_structures_mesh": -0.47, "parting_Al1–C2_Å": 1.98, "bonded": "Al to 3 Al and 1 Cu; Cl to 1 Al"}, "top": {"eV_against_the_top_on_the_structures_mesh": 0.0, "parting_Al1–C2_Å": 3.05, "bonded": "Al to 2 Al; C to 1 Al"}, "after": {"eV_against_the_top_on_the_structures_mesh": -0.49, "parting_Al1–C2_Å": 4.23, "bonded": "Al to 3 Al and 2 Cu; C to 1 Al; Cl to 1 Al"}}, "at_the_top": {"bonds_to_the_slab_Å": {"Al1–Al(s)": [2.56, 2.63], "C2–Al(s)": [2.01]}, "own_bonds_Å": {"C2–H3": 1.1, "C2–H4": 1.1, "C2–H5": 1.1, "Al1–Cl6": 2.14}, "bader_charge_e": -0.88, "bader_charges_e": {"Al1": 0.65, "C2": -0.73, "H3": -0.01, "H4": 0.0, "H5": 0.01, "Cl6": -0.81}, "work_function_eV": {"clean": 4.09, "with_it": 4.79}, "largest_move_of_a_slab_atom_Å": 0.39, "wavenumbers_cm-1": "19i 45 57 97 110 130 158 206 451 489 580 630 1153 1386 1397 2910 2979 3012", "structure_Å": "Al1 0.00 0.00 1.87; C2 2.21 -2.06 2.25; H3 2.67 -1.09 2.48; H4 2.99 -2.84 2.43; H5 1.41 -2.26 2.98; Cl6 -0.41 -0.17 3.96; Al(s) 1.46 1.25 0.18; Al(s) -1.93 -0.34 0.12; Al(s) 1.72 -2.35 0.33"}}, "run_times": ["a search for a fragment's poses with the learned potential PET-MAD (121 atoms): 895 s on 16 vCPUs (Intel Xeon).", "a search for a step's saddles with the learned potential PET-MAD (121 atoms): 1,786 s on 16 vCPUs (AMD EPYC).", "rev-vdW-DF2 search for a saddle and its ends in our DFT code, with the learned potential PET-MAD choosing the steps, 2 runs (121 atoms): 881 to 1,926 s each on 16 vCPUs (AMD EPYC).", "rev-vdW-DF2 relaxation of a slab in our DFT code (115 atoms): 109 s on 16 vCPUs (Intel Xeon).", "rev-vdW-DF2 single point on a slab in our DFT code, with a search for lower electronic states, 3 runs (115 to 121 atoms): 61 to 757 s each on 16 vCPUs (Intel Xeon).", "r²SCAN+rVV10 single point on a slab in our DFT code, with a search for lower electronic states, 2 runs (115 to 121 atoms): 171 to 728 s each on 16 vCPUs (AMD EPYC, Intel Xeon).", "optB88-vdW single point on a slab in our DFT code, with a search for lower electronic states, 2 runs (115 to 121 atoms): 143 to 266 s each on 16 vCPUs (Intel Xeon).", "RPBE single point on a slab in our DFT code, with a search for lower electronic states, 2 runs (115 to 121 atoms): 43 to 84 s each on 16 vCPUs (AMD EPYC, Intel Xeon).", "searches for saddles and their ends with a learned potential, and not DFT (121 atoms): 30 s on one shared H100.", "rev-vdW-DF2 force constants of an adsorbate by finite differences in our DFT code (121 atoms): 2,013 s on 16 vCPUs (Intel Xeon)."]}